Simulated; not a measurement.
{"series": "Permittivity and gap: perovskite BaMO₃ with 1 Ca for Ba in 8 formula units, stress-free", "what_changes": "M", "about": "These values are gathered from the members' own records, and the series may have further members that aren't given here. A pair of members is compared in the methods that have both. The methods disagree on it if two put it in opposite orders, each by more than any stated margin, and it's otherwise too close to tell if one is within that margin. Signs are counted likewise. A percentage is null where the mean size is within the margin. Agreement between methods doesn't show that they're right.", "quantities": [{"quantity": "1000 over the mean static permittivity", "methods_and_checks": [{"for": ["Ti"], "about": "DFT in VASP at 0 K, in small ordered cells, from structures that the learned potential PET-MAD proposed. Each functional has its own relaxations. A ferroelectric cell's permittivity is that of one frozen domain. So a dopant or strain that makes it more polar can lower it here, and yet raise it at room temperature, by bringing the Curie point nearer. No such permittivity has a check against measurements. Of the checks against measurements that bear on such cells, r²SCAN+rVV10 passed 2 and missed 3, as the members' records say. It missed the check of changes with doping and alloying. A doped cell is one arrangement in one shape of cell, either of which can decide the sign of a change."}, {"for": ["Zr"], "about": "DFT in VASP at 0 K, in small ordered cells, from structures that the learned potential PET-MAD proposed. Each functional has its own relaxations. A ferroelectric cell's permittivity is that of one frozen domain. So a dopant or strain that makes it more polar can lower it here, and yet raise it at room temperature, by bringing the Curie point nearer. No such permittivity has a check against measurements. Of the checks against measurements that bear on such cells, r²SCAN+rVV10 passed 2 and missed 1, as the members' records say. It missed the check of changes with doping and alloying. A doped cell is one arrangement in one shape of cell, either of which can decide the sign of a change."}], "members": [{"member": "Ti", "note": "By formal charges, its ions' shifts give a polarisation in µC/cm² of 24.4 in r²SCAN+rVV10, 25.1 in PBEsol and 20.5 in the LDA. Its own record lists a doubt.", "r²SCAN+rVV10": 14.7, "PBEsol": 10.7, "LDA": 3.8}, {"member": "Zr", "note": "By formal charges, its ions' shifts give a polarisation in µC/cm² of 8.4 in r²SCAN+rVV10, 9.8 in PBEsol and 10 in the LDA. Its own record lists a doubt.", "r²SCAN+rVV10": 22.2, "PBEsol": 20.0, "LDA": 23.0}], "agreement": {"margin": 0.4, "all methods": {"on_each_member's_sign": {"agree": 2, "disagree": 0}, "on_each_pair's_order": {"agree": 1, "disagree": 0}}, "PBEsol against r²SCAN+rVV10": {"on_each_member's_sign": {"agree": 2, "disagree": 0}, "on_each_pair's_order": {"agree": 1, "disagree": 0}, "mean_difference": -3.1, "mean_absolute_difference_as_percent_of_the_mean_size": 16.8, "mean_absolute_difference_in_changes_between_members_as_percent_of_their_mean_size": 24.0}, "LDA against r²SCAN+rVV10": {"on_each_member's_sign": {"agree": 2, "disagree": 0}, "on_each_pair's_order": {"agree": 1, "disagree": 0}, "mean_difference": -5.05, "mean_absolute_difference_as_percent_of_the_mean_size": 31.7, "mean_absolute_difference_in_changes_between_members_as_percent_of_their_mean_size": 156.0}}}, {"quantity": "the permittivity between fields of ±1 MV/cm along the most polarisable axis", "methods_and_checks": [{"for": ["Ti"], "about": "DFT in VASP at 0 K, in small ordered cells, from structures that the learned potential PET-MAD proposed. Each functional has its own relaxations. Of the checks against measurements that bear on such cells, r²SCAN+rVV10 passed none and missed 1, as the members' records say. A doped cell is one arrangement in one shape of cell, either of which can decide the sign of a change."}, {"for": ["Zr"], "about": "DFT in VASP at 0 K, in small ordered cells, from structures that the learned potential PET-MAD proposed. Each functional has its own relaxations. For such cells it has no check against measurements. A doped cell is one arrangement in one shape of cell, either of which can decide the sign of a change."}], "members": [{"member": "Ti", "note": "The field switches it in every functional. Its own record lists a doubt.", "r²SCAN+rVV10": 304.0, "PBEsol": 260.0, "LDA": 237.0}, {"member": "Zr", "note": "Its own record lists a doubt.", "r²SCAN+rVV10": 47.0, "PBEsol": 52.6, "LDA": 45.0}], "agreement": {"margin": 7.1, "all methods": {"on_each_member's_sign": {"agree": 2, "disagree": 0}, "on_each_pair's_order": {"agree": 1, "disagree": 0}}, "PBEsol against r²SCAN+rVV10": {"on_each_member's_sign": {"agree": 2, "disagree": 0}, "on_each_pair's_order": {"agree": 1, "disagree": 0}, "mean_difference": -19.2, "mean_absolute_difference_as_percent_of_the_mean_size": 14.1, "mean_absolute_difference_in_changes_between_members_as_percent_of_their_mean_size": 19.3}, "LDA against r²SCAN+rVV10": {"on_each_member's_sign": {"agree": 2, "disagree": 0}, "on_each_pair's_order": {"agree": 1, "disagree": 0}, "mean_difference": -34.5, "mean_absolute_difference_as_percent_of_the_mean_size": 19.7, "mean_absolute_difference_in_changes_between_members_as_percent_of_their_mean_size": 25.3}}}, {"quantity": "the gap, in eV", "methods_and_checks": ["DFT in VASP at 0 K, in small ordered cells, from structures that the learned potential PET-MAD proposed. Each functional has its own relaxations, but for the hybrids and any G₀W₀, which are on the r²SCAN+rVV10 structures. Of the checks against measurements that bear on such cells, HSE06 passed 1 and missed none, as the members' records say. A doped cell is one arrangement in one shape of cell, either of which can decide the sign of a change."], "members": [{"member": "Ti", "note": "Its own record lists a doubt.", "r²SCAN+rVV10": 2.71, "PBEsol": 2.09, "LDA": 1.9, "HSE06": 3.83, "dielectric-dependent hybrid": 3.83}, {"member": "Zr", "note": "Its own record lists a doubt.", "r²SCAN+rVV10": 3.81, "PBEsol": 3.31, "LDA": 3.34, "HSE06": 4.83, "dielectric-dependent hybrid": 5.16}], "agreement": {"margin": 0.02, "all methods": {"on_each_member's_sign": {"agree": 2, "disagree": 0}, "on_each_pair's_order": {"agree": 1, "disagree": 0}}, "PBEsol against r²SCAN+rVV10": {"on_each_member's_sign": {"agree": 2, "disagree": 0}, "on_each_pair's_order": {"agree": 1, "disagree": 0}, "mean_difference": -0.56, "mean_absolute_difference_as_percent_of_the_mean_size": 17.2, "mean_absolute_difference_in_changes_between_members_as_percent_of_their_mean_size": 10.9}, "LDA against r²SCAN+rVV10": {"on_each_member's_sign": {"agree": 2, "disagree": 0}, "on_each_pair's_order": {"agree": 1, "disagree": 0}, "mean_difference": -0.64, "mean_absolute_difference_as_percent_of_the_mean_size": 19.6, "mean_absolute_difference_in_changes_between_members_as_percent_of_their_mean_size": 30.9}, "HSE06 against r²SCAN+rVV10": {"on_each_member's_sign": {"agree": 2, "disagree": 0}, "on_each_pair's_order": {"agree": 1, "disagree": 0}, "mean_difference": 1.07, "mean_absolute_difference_as_percent_of_the_mean_size": 32.8, "mean_absolute_difference_in_changes_between_members_as_percent_of_their_mean_size": 9.1}, "dielectric-dependent hybrid against r²SCAN+rVV10": {"on_each_member's_sign": {"agree": 2, "disagree": 0}, "on_each_pair's_order": {"agree": 1, "disagree": 0}, "mean_difference": 1.24, "mean_absolute_difference_as_percent_of_the_mean_size": 37.9, "mean_absolute_difference_in_changes_between_members_as_percent_of_their_mean_size": 20.9}}}]}